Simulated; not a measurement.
{"reaction": "YCp2(iPr) → YCp2 + iPr", "what": "Loss of iPr from bis(cyclopentadienyl)(isopropyl)yttrium as a radical, in the gas", "ligands": {"Cp": "cyclopentadienyl", "iPr": "isopropyl"}, "about": "Each species is calculated as one uncharged molecule in vacuum, in its lowest form found, whatever its form in a real solid, liquid or vapour. Molecules are chosen to fill series, and some have never been made.", "series": ["Loss of iPr from MCp2(iPr) as a radical, in the gas", "Loss of X from YCp2X as a radical, in the gas", "Loss of iPr from Y(iPr)Z2 as a radical, in the gas"], "method": {"program": "The DFT code, in Gaussian basis sets, with all electrons and scalar relativity (X2C).", "structures": "Shapes, conformers and spins were searched with the learned potential OrbMol-v2. The lowest few of each spin were then relaxed in PBE0-D3(BJ), which also gave the harmonic vibrations. That used x2c-TZVPPall on C and H, and the energies' basis on other atoms.", "energies": "Single points on those structures, each with a search for lower electronic states, in x2c-TZVPPall (quadruple zeta from K on) with added diffuse functions, and with no counterpoise correction. Open shells are unrestricted, and so is a singlet where that lowers it. Each species has the spin that is lowest in ωB97M-V, which is the main method. ωB97M(2) is a double hybrid. Its second-order term can fail badly for a partly filled d shell, above all in the first row.", "CCSD(T)": "On restricted Hartree–Fock orbitals, in x2c-TZVPPall, plus MP2's change on going to x2c-QZVPPall with added diffuse functions. Hf to Hg instead have cc-pwCVTZ-PP and cc-pwCVQZ-PP, with core potentials. The valence is correlated, with any shells just under it, and the rest is frozen. It isn't extrapolated to a complete basis.", "thermal_terms": "An ideal gas at 1 bar, of rigid rotors with PBE0-D3(BJ)'s unscaled harmonic vibrations. The entropy of modes under about 100 cm⁻¹ is damped by Grimme's formula. Only one conformer counts, so entropies and free energies of floppy molecules are rough. All the methods share these terms, and the spin–orbit shift.", "charges_and_bond_orders": "Intrinsic charges and spin populations come from the DFT code's own form of intrinsic atomic orbitals, and bond orders are Wiberg–Mayer indices in similar orbitals.", "spin_orbit_coupling": "Its shift is that of self-consistent two-component PBE0, in a triple-zeta basis with spin–orbit core potentials on heavy atoms. A light degenerate radical has its first-order lowering instead, and a free F, Cl or Br atom has its hydride's shift plus that lowering (an atom's from the DFT code's built-in PBE atom)."}, "check_against_measurements": "This reaction counts as unchecked, as the check had too few cases like it. On 30 measured transition metals' bond enthalpies (nearly all to F, Cl or methyl, and none of them to Zr or Hf), ωB97M-V is off by a mean of 18 kJ/mol (4.8%), and passes the marks that were set beforehand.", "check_of_the_search": "Of 139 random reactions that were searched again, with 2.5 times the effort and other random starts, 0 of 263 species and 2 of 32 saddles came out over 4 kJ/mol lower. The largest fall in a barrier was 41 kJ/mol (13%). The reaction enthalpies moved by a mean of 0.1 kJ/mol (0.04%). That leaves out 1 whose repeat hadn't ended.", "doubts": ["Some of these results are doubtful; see the notes after them."], "products_less_reactants": {"enthalpy_at_298_K_kJ_per_mol": {"ωB97M-V": 263.2, "PBE0-D3(BJ)": 242.1, "r²SCAN-D4": 234.6, "ωB97M(2)": 254.4, "CCSD(T)": 261.7}, "agreement": "The 5 values agree on its sign. They span 29 kJ/mol, or 11% of ωB97M-V's.", "its_parts_kJ_per_mol": {"ωB97M-V electronic energy": 269.6, "spin–orbit shift": 0.0, "PBE0-D3(BJ) zero-point energy": -8.1, "heating to 298 K": 1.7}, "PBE0-D3(BJ)_entropy_at_298_K_J_per_mol_K": 193, "ωB97M-V_Gibbs_energy_at_1_bar_kJ_per_mol": {"298 K": 206, "500 K": 165, "700 K": 125}, "D3(BJ)_dispersion's_part_of_PBE0's_value_kJ_per_mol": 22.5}, "the_broken_bond_in_PBE0-D3(BJ)": {"ligand": "iPr", "distances_Å": {"Y–C": 2.368}, "bond_order": 0.68, "relaxed_force_constant_N_per_m": 137, "ligand's_intrinsic_charge_e": -0.38, "ligand's_Bader_charge_e": -0.62, "electronic_energy_to_part_the_unrelaxed_fragments_kJ_per_mol": 291, "their_relaxation_afterwards_kJ_per_mol": {"the rest": -1, "the ligand": -42}}, "ceilings_on_the_rate": {"method": "A rough ceiling, as no path was searched: the equilibrium constant, times the rate at which the two products would rejoin if every collision of hard spheres 5 Å across did so, and at most kT/h. A barrier to rejoining, a change of spin or the need to line up makes the real rate lower, perhaps by powers of ten. It's the forward rate alone, in the high-pressure limit, so a small molecule at a reactor's pressure can be far slower, and a surface far faster. The rates aren't checked against measurements, and an error of 10 kJ/mol changes one 8-fold at 300 °C. The methods share their entropies, whose error can be tenfold too, and isn't in the spread.", "200 °C": {"log10_of_the_rate_per_s": {"ωB97M-V": -9.0, "PBE0-D3(BJ)": -6.7, "r²SCAN-D4": -5.9, "ωB97M(2)": -8.0, "CCSD(T)": -8.9}, "spread_across_methods_in_powers_of_ten": 3.2, "in_ωB97M-V": {"set_by": "the products' parting", "ΔH_kJ_per_mol": 262, "log10_of_the_prefactor_of_exp(−ΔH/RT)_per_s": 19.8}}, "300 °C": {"log10_of_the_rate_per_s": {"ωB97M-V": -4.0, "PBE0-D3(BJ)": -2.0, "r²SCAN-D4": -1.4, "ωB97M(2)": -3.2, "CCSD(T)": -3.8}, "spread_across_methods_in_powers_of_ten": 2.6, "in_ωB97M-V": {"set_by": "the products' parting", "ΔH_kJ_per_mol": 260, "log10_of_the_prefactor_of_exp(−ΔH/RT)_per_s": 19.8}}, "400 °C": {"log10_of_the_rate_per_s": {"ωB97M-V": -0.4, "PBE0-D3(BJ)": 1.2, "r²SCAN-D4": 1.8, "ωB97M(2)": 0.3, "CCSD(T)": -0.3}, "spread_across_methods_in_powers_of_ten": 2.2, "in_ωB97M-V": {"set_by": "the products' parting", "ΔH_kJ_per_mol": 259, "log10_of_the_prefactor_of_exp(−ΔH/RT)_per_s": 19.7}}}, "species": [{"species": "YCp2(iPr)", "name": "bis(cyclopentadienyl)(isopropyl)yttrium", "formula": "C13H17Y", "spin": "singlet", "starts_relaxed": {"by the learned potential": 32, "by DFT, until clearly higher": 1}, "in_PBE0-D3(BJ)": {"bonds_to_the_centre": [{"ligand": "Cp", "count": 1, "binds": "by 5 of its 5 possible donor atoms", "distances_Å": {"Y–C": [2.623, 2.628, 2.631, 2.637, 2.641]}, "sum_of_those_bonds'_orders": 1.02, "ligand's_intrinsic_charge_e": -0.41}, {"ligand": "Cp", "count": 1, "binds": "by 5 of its 5 possible donor atoms", "distances_Å": {"Y–C": [2.613, 2.623, 2.631, 2.634, 2.64]}, "sum_of_those_bonds'_orders": 1.03, "ligand's_intrinsic_charge_e": -0.4}, {"ligand": "iPr", "count": 1, "distances_Å": {"Y–C": 2.368}, "bond_order": 0.68, "relaxed_force_constant_N_per_m": 137, "ligand's_intrinsic_charge_e": -0.38}], "angles_degrees": {"C–Y–Cp": [111, 112], "Cp–Y–Cp": [136]}, "centre's_charge_e": {"intrinsic": 1.2, "Bader": 1.91}, "dipole_moment_D": 0.9, "highest_filled_level_eV": -5.34, "orbital_gap_eV": 4.22, "zero_point_energy_kJ_per_mol": 678.1, "entropy_at_298_K_J_per_mol_K": 519, "strongest_harmonic_infrared_bands_[cm⁻¹,km/mol]": [[792, 336], [797, 84], [1038, 69], [2610, 181], [2975, 140]], "atoms_Å": "Y 0.000 0.000 0.000; C -1.705 -1.721 -1.053; C -0.715 -2.502 -0.426; C 0.497 -2.322 -1.126; C 0.255 -1.425 -2.188; C -1.106 -1.054 -2.142; H -2.739 -1.649 -0.753; H -0.862 -3.138 0.436; H 1.440 -2.798 -0.900; H 0.981 -1.096 -2.917; H -1.608 -0.394 -2.836; C 2.571 0.479 -0.200; C 2.349 0.099 1.141; C 1.597 1.119 1.765; C 1.347 2.120 0.810; C 1.948 1.726 -0.407; H 3.125 -0.084 -0.936; H 2.720 -0.799 1.615; H 1.265 1.129 2.793; H 0.796 3.034 0.978; H 1.952 2.293 -1.327; C -1.774 1.414 2.620; C -1.863 0.701 1.282; C -2.161 1.632 0.121; H -1.008 2.196 2.617; H -2.716 1.899 2.915; H -1.511 0.721 3.424; H -2.631 -0.075 1.330; H -1.358 1.694 -0.681; H -2.248 2.679 0.425; H -3.050 1.368 -0.454"}}, {"species": "YCp2", "name": "bis(cyclopentadienyl)yttrium", "formula": "C10H10Y", "spin": "doublet", "⟨S²⟩_in_ωB97M-V": 0.751, "starts_relaxed": {"by the learned potential": 32, "by DFT, until clearly higher": 3}, "in_PBE0-D3(BJ)": {"bonds_to_the_centre": [{"ligand": "Cp", "count": 2, "binds": "by 5 of its 5 possible donor atoms", "distances_Å": {"Y–C": [2.611, 2.612, 2.614, 2.622, 2.627]}, "sum_of_those_bonds'_orders": 1.11, "ligand's_intrinsic_charge_e": -0.4}], "angles_degrees": {"Cp–Y–Cp": [136]}, "centre's_charge_e": {"intrinsic": 0.79, "Bader": 1.38}, "centre's_intrinsic_spin_population": 0.97, "dipole_moment_D": 0.14, "highest_filled_level_eV": -3.43, "orbital_gap_eV": 1.95, "zero_point_energy_kJ_per_mol": 439.0, "entropy_at_298_K_J_per_mol_K": 425, "strongest_harmonic_infrared_bands_[cm⁻¹,km/mol]": [[788, 168], [795, 180], [851, 52], [1038, 49], [3229, 101]], "atoms_Å": "Y 0.000 0.000 0.000; C 0.299 0.209 -2.585; C 0.656 -1.117 -2.268; C 1.850 -1.074 -1.516; C 2.226 0.276 -1.367; C 1.263 1.071 -2.023; H -0.562 0.514 -3.163; H 0.127 -2.008 -2.573; H 2.388 -1.929 -1.133; H 3.102 0.641 -0.851; H 1.276 2.148 -2.100; C -2.515 0.608 -0.362; C -2.476 -0.087 0.864; C -1.775 0.711 1.792; C -1.385 1.902 1.142; C -1.846 1.837 -0.189; H -2.990 0.266 -1.269; H -2.919 -1.052 1.060; H -1.582 0.462 2.825; H -0.852 2.728 1.589; H -1.716 2.599 -0.943"}}, {"species": "iPr", "name": "isopropyl radical", "formula": "C3H7", "smiles": "C[CH]C", "spin": "doublet", "⟨S²⟩_in_ωB97M-V": 0.754}], "notes_on_the_results": {"doubts": ["The DFT code warned of YCp2 in CCSD(T) (large singles), so that method's value is less sure."]}, "run_times": ["search over shapes, conformers and spins, with the learned potential OrbMol-v2, 3 runs (10 to 31 atoms): 12 to 281 s each on 4 vCPUs (AMD EPYC, Intel Xeon).", "PBE0-D3(BJ) relaxations and vibrations, in the DFT code (31 atoms): 462 s on 16 vCPUs (AMD EPYC).", "single points in four functionals, with PBE0's charges and bond orders, in the DFT code (31 atoms): 270 s on 16 vCPUs (AMD EPYC).", "PBE0-D3(BJ) relaxations and vibrations, in the DFT code (21 atoms): 814 s on 8 vCPUs (AMD EPYC).", "single points in four functionals, with PBE0's charges and bond orders, in the DFT code (21 atoms): 491 s on 8 vCPUs (AMD EPYC).", "PBE0-D3(BJ) relaxations and vibrations, in the DFT code (10 atoms): 15 s on 4 vCPUs (AMD EPYC).", "single points in four functionals, with PBE0's charges and bond orders, in the DFT code (10 atoms): 28 s on 4 vCPUs (AMD EPYC).", "PBE0 single points without and with spin–orbit coupling, in the DFT code (31 atoms): 49 s on 16 vCPUs (AMD EPYC).", "CCSD(T) in a triple-zeta basis, and MP2 in a quadruple-zeta one, in the DFT code, 2 runs (21 to 31 atoms): 89 to 146 s each on one H200.", "PBE0 single points without and with spin–orbit coupling, in the DFT code (21 atoms): 301 s on 8 vCPUs (AMD EPYC).", "PBE0 single points without and with spin–orbit coupling, in the DFT code (10 atoms): 13 s on 4 vCPUs (AMD EPYC).", "CCSD(T) in a triple-zeta basis, and MP2 in a quadruple-zeta one, in the DFT code (10 atoms): 24 s on 8 vCPUs (AMD EPYC).", "PBE0-D3(BJ) single points of the two unrelaxed fragments, in the DFT code (21 atoms): 38 s on 8 vCPUs (AMD EPYC)."]}